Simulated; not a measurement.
{"formula": "GaAlAs2", "space_group": "P-4m2", "property": "a dopant's or impurity's charge states, levels and formation energy", "of": {"defect": "Zn on Al's site"}, "series": ["Guests on Al's site in GaAlAs2 (P-4m2)", "Zn on Al's site in different crystals"], "results": {"r²SCAN": {"method": {"name": "r²SCAN supercell at one k-point, searched from several starting structures in PBEsol, corrected for its size, and set against HSE06's band edges, with the energies of the states that are stable or nearly so from a larger supercell of 96 atoms at four k-points", "program": "VASP 6.6.1 for the supercells and the alignment of the band edges, and our DFT code for the host's permittivities, gap in HSE06 and competing phases, with our own scripts for the search, the relaxations and the size correction", "known_error": "As it's run here, 23 levels of single acceptors were 0.20 eV from measured ones on average, or 48% of their mean depth, and mostly too deep. It gave no value for 1 more, which may be the harder ones. The tests of the method as it's run here weren't blind: the calculation, and our rules for which values count, were refined after results on those cases had been seen, though nothing was fitted to them. With earlier builds and no larger supercell, a blind test missed our pass mark on 15 acceptors, whose depths were 0.20 eV from measured ones on average (75% of the mean depth), and mostly too large. Formation energies were checked only for 8 interstitial 3d metals in Si, and were 0.43 eV (16%) from measured ones on average, and mostly too low.", "formation_energies": "They are VASP's, all shifted by under 0.01 eV, which is our DFT code's difference from it on single points at a charge of −1, each with its own elements. That is because VASP's PAW files here are lighter."}, "values": {"host_band_gap_in_HSE06_eV": 1.85, "stable_charges": [0, -1], "transition_levels": [{"charges": "0/-1", "rests_on": "a hydrogen-like model with r²SCAN's band mass", "above_valence_band_eV": 0.04, "below_conduction_band_eV": 1.81, "kind": "shallow acceptor"}], "formation_energy_with_fermi_level_at_valence_band_top_eV": {"0": 0.78, "-1": 0.82}, "formation_energy_with_fermi_level_in_mid_gap_eV": -0.1, "growth_for_these_energies": {"favours_the_defect": "most", "chemical_potentials_from_elements_at_0_K_eV": {"Zn": -0.22, "Al": -1.03}, "in_equilibrium_with": ["solid Zn₃As₂ from the Materials Project", "solid ZnAs₂ from the Materials Project", "solid AlAs from the Materials Project"]}}, "bader_charges": {"method": "Bader's partition of r²SCAN's density in our DFT code, on VASP's structures and spins, in units of e. They are usually much smaller than formal charges.", "by_the_cell's_charge": {"−1": {"guest": 0.59, "atom_that_it_replaces": 2.11, "nearest_neighbours": [{"element": "As", "count": 4, "mean_charge": -1.15, "in_the_perfect_crystal": -1.45}]}}}, "second_code": {"method": "Our DFT code repeated the stable states in r²SCAN as single points on VASP's structures and spins, with its own PAW files and its own energies of the elements. It then searched each for a lower electronic state, with the spin free and the atoms held. The structures, the band edges, any change in a larger supercell and any hydrogen-like estimate are taken from the first calculation, so those aren't checked.", "formation_energy_from_the_elements_in_mid_gap": {"VASP_eV": 0.71, "dft_eV": 0.7, "difference_as_percent": -0.3}, "search_by_charge": {"−1": "It found no state more than 0.05 eV lower."}}}, "HSE06": {"method": {"name": "HSE06 supercell at one k-point, with the atoms relaxed from where r²SCAN left them after a search in PBEsol, and corrected for its size, with r²SCAN's changes of energy in a larger supercell of 96 atoms at four k-points", "program": "Our DFT code, after the semilocal runs in VASP 6.6.1, with our own scripts for the search, the relaxations and the size correction", "known_error": "As it's run here, 22 levels of single acceptors were 0.12 eV from measured ones on average, or 29% of their mean depth. It gave no value for 2 more, which may be the harder ones. The tests of the method as it's run here weren't blind: the calculation, and our rules for which values count, were refined after results on those cases had been seen, though nothing was fitted to them."}, "values": {"host_band_gap_eV": 1.85, "stable_charges": [0, -1], "transition_levels": [{"charges": "0/-1", "above_valence_band_eV": 0.23, "below_conduction_band_eV": 1.61, "doubt": "Its hole may be widely spread, which in so small a cell makes it too deep"}]}}, "DD-RSH-CAM": {"method": {"name": "DD-RSH-CAM supercell at one k-point, with the atoms relaxed from where r²SCAN left them after a search in PBEsol, and corrected for its size, with r²SCAN's changes of energy in a larger supercell of 96 atoms at four k-points", "program": "Our DFT code, after the semilocal runs in VASP 6.6.1, with our own scripts for the search, the relaxations and the size correction", "known_error": "As it's run here, 20 levels of single acceptors were 0.53 eV from measured ones on average, or 122% of their mean depth, and mostly too deep. We count that as a miss. It gave no value for 4 more, which may be the harder ones. The tests of the method as it's run here weren't blind: the calculation, and our rules for which values count, were refined after results on those cases had been seen, though nothing was fitted to them."}, "values": {"host_band_gap_eV": 2.01, "stable_charges": [0, -1], "transition_levels": [{"charges": "0/-1", "above_valence_band_eV": 0.31, "below_conduction_band_eV": 1.7, "doubt": "Its hole may be widely spread, which in so small a cell makes it too deep"}]}}}, "agreement": "The functionals r²SCAN, HSE06 and DD-RSH-CAM agree that this defect can turn negative (an acceptor level), and that it is stable at a charge of 0 and −1. A level counts here however deep it is, and needn't dope the crystal. The one level that can be compared is (0/−1): r²SCAN, HSE06 and DD-RSH-CAM put it 2%, 12% and 15% of the way up their gaps, and differ by 13% of the gap. In r²SCAN it is taken as shallow, with a hydrogen-like model's depth. These results aren't independent: the hybrids start from r²SCAN's structures and spins, or from each other's, and try no other charge, and r²SCAN takes HSE06's band edges.", "formation_energy_from_the_elements_in_mid_gap": {"about": "The guest comes from its element at 0 K, and any atom that it replaces returns to its own, so no compound limits their chemical potentials. The Fermi level is in the middle of HSE06's gap, and each method has its own lowest charge there. The elements have r²SCAN's structures and magnetic orders in each method, but for weak moments and moves worth under 0.05 eV, and any change that r²SCAN found in a larger supercell is added in each. Unless it's noted otherwise, the r²SCAN and rev-vdW-DF2 values are VASP's, shifted by our DFT code's difference from it on single points in r²SCAN. The HSE06 value comes from the same code and supercells as its levels, with no dispersion forces. The rev-vdW-DF2 value comes from single points in VASP on r²SCAN's structures and spins, at each charge within 0.5 eV of the lowest in r²SCAN. HSE06's and rev-vdW-DF2's formation energies haven't been checked against measurements.", "r²SCAN": {"program": "VASP, shifted towards our DFT code", "charge": -1, "energy_eV": 0.7}, "HSE06": {"program": "our DFT code", "charge": -1, "energy_eV": 0.72, "by_charge_with_fermi_level_at_valence_band_top_eV": {"0": 1.42, "−1": 1.65}}, "rev-vdW-DF2": {"program": "VASP, shifted towards our DFT code", "charge": -1, "energy_eV": 0.68}, "agreement": {"on_the_sign": "they agree", "spread_eV": 0.04, "spread_as_percent_of_the_mean_size": 6}}, "explaining_quantities": {"about": "These are for the first supercell, and the charges that came out stable, except those whose energy is only an estimate. Each functional relaxes from the last one's structure, and stops once it's predicted to gain under 8 meV more (16 in r²SCAN, after its first step), so distances may be a few hundredths of an Å off its own minimum, or still the last one's. One k-point can split bonds that should be equal, by as much as 6% for a soft centre in a narrow gap, and so a splitting of that size doesn't show a real distortion. A guest's move off its site may be false too. Orbitals are Kohn–Sham ones at the supercell's one k-point, which misses the band edges, and count from that functional's own valence-band top with no correction for the cell's charge, so they aren't transition levels. The nearest atoms needn't all be bonded.", "host_band_edges_on_r²SCAN's_structure_with_the_mean_potentials_aligned": {"r²SCAN": {"valence_band_top_eV": 0.0, "conduction_band_bottom_eV": 1.45}, "HSE06": {"valence_band_top_eV": -0.2, "conduction_band_bottom_eV": 1.65}}, "host_static_permittivity_in_r²SCAN_principal_values": [11.8, 11.8, 11.8], "r²SCAN": {"moments_and_shares": "within VASP's atomic spheres", "nearest_atoms_of_the_replaced_atom_Å": {"As": [2.45, 2.45, 2.46, 2.45]}, "by_charge": {"-1": {"no_atom_moved_in_this_functional": true, "nearest_atoms_Å": {"As": [2.42, 2.43, 2.43, 2.43]}, "guest_off_its_site_Å": 0.01, "largest_move_of_a_host_atom_Å": 0.04, "the_cell's_moment_μB": 0, "highest_filled_orbital": {"eV": 0.03, "percent_on_the_guest": 4}, "lowest_empty_orbital": {"eV": 2.2, "percent_on_the_guest": 0}}}}, "HSE06": {"moments_and_shares": "Hirshfeld's and Voronoi's, in our DFT code", "nearest_atoms_of_the_replaced_atom_Å": {"As": [2.45, 2.45, 2.46, 2.45]}, "by_charge": {"0": {"nearest_atoms_Å": {"As": [2.43, 2.44, 2.46, 2.48]}, "guest_off_its_site_Å": 0.02, "largest_move_of_a_host_atom_Å": 0.03, "the_cell's_moment_μB": 1, "moment_on_the_guest_μB": 0.03, "highest_filled_orbital": {"eV": -0.06, "percent_on_the_guest": 2}, "lowest_empty_orbital": {"eV": 0.28, "percent_on_the_guest": 3}}, "-1": {"nearest_atoms_Å": {"As": [2.45, 2.45, 2.45, 2.45]}, "guest_off_its_site_Å": 0.0, "largest_move_of_a_host_atom_Å": 0.04, "the_cell's_moment_μB": 0, "highest_filled_orbital": {"eV": -0.02, "percent_on_the_guest": 3}, "lowest_empty_orbital": {"eV": 2.55, "percent_on_the_guest": 1}}}}, "DD-RSH-CAM": {"moments_and_shares": "Hirshfeld's and Voronoi's, in our DFT code", "nearest_atoms_of_the_replaced_atom_Å": {"As": [2.45, 2.45, 2.45, 2.45]}, "by_charge": {"0": {"nearest_atoms_Å": {"As": [2.45, 2.45, 2.48, 2.49]}, "guest_off_its_site_Å": 0.02, "largest_move_of_a_host_atom_Å": 0.03, "the_cell's_moment_μB": 1, "moment_on_the_guest_μB": 0.03, "highest_filled_orbital": {"eV": -0.06, "percent_on_the_guest": 2}, "lowest_empty_orbital": {"eV": 0.43, "percent_on_the_guest": 3}}, "-1": {"nearest_atoms_Å": {"As": [2.46, 2.46, 2.47, 2.47]}, "guest_off_its_site_Å": 0.01, "largest_move_of_a_host_atom_Å": 0.04, "the_cell's_moment_μB": 0, "highest_filled_orbital": {"eV": -0.01, "percent_on_the_guest": 3}, "lowest_empty_orbital": {"eV": 2.62, "percent_on_the_guest": 1}}}}}, "structure": {"host": {"relaxed_in": "r²SCAN", "relaxed_by": "our DFT code", "cell": {"a": 4.014, "c": 5.669}, "sites": [["Ga", "1a", 0, 0, 0], ["Al", "1c", 0.5, 0.5, 0.5], ["As", "2g", 0, 0.5, 0.2507]], "starting_structure": "an ordered model of a disordered alloy, made by putting other elements into a structure from the Materials Project or the Crystallography Open Database and relaxing it with the learned potential PET-OMat"}, "defect_in_r²SCAN": {"supercell_vectors_Å": [[-4.014, -8.028, -5.669], [4.014, -8.028, 5.669], [-8.028, 4.014, 5.669]], "the_16_nearest_atoms_from_the_guest_by_charge_Å": {"-1": [["As", 0.0, -1.98, 1.39], ["As", 0.0, 1.99, 1.39], ["As", -1.99, 0.0, -1.4], ["As", 1.99, 0.01, -1.4], ["Ga", 1.97, -2.02, 2.82], ["Al", 0.0, -3.99, 0.03], ["Ga", -2.02, -1.97, -2.82], ["Ga", -1.98, 2.03, 2.82], ["Ga", -2.02, 1.98, -2.82], ["Ga", 2.03, -1.98, -2.82], ["Ga", -1.98, -2.01, 2.83], ["Ga", 2.02, 1.99, -2.83], ["Al", 4.0, 0.01, -0.02], ["Al", -4.0, 0.01, -0.03], ["Al", -0.01, 4.0, 0.02], ["Ga", 1.97, 2.03, 2.83]]}}}, "notes": {"on all the methods": ["Charges from +1 to −1 were calculated, in a supercell of 48 atoms whose images lie 10.6 Å apart. There, at one mean-value k-point, away from Γ, VASP relaxed 13 defect structures with PBEsol, and then, with r²SCAN, the best at each charge that the defect held. A relaxation stops, often at its first step in the second functional, once it is predicted to gain under 4 meV more in the first or 8 meV in the second (16 after its first step), and that gain is counted. One that runs out of steps may have up to 50 meV left. The size correction (after Kumagai and Oba) uses a static permittivity of 11.8. Of the structures in PBEsol, 4 began from random distortions, at a charge of −1. Where PBEsol left other forms near the best there, the lowest few were relaxed in r²SCAN too. That stage found no clearly lower state that is counted.", "Only the nearest neighbours are listed, so longer bonds may be left out.", "Every value leaves out spin–orbit coupling, which in r²SCAN narrows the host's gap by 0.10 eV (7%).", "The host was relaxed with its symmetry kept. On a coarser k-mesh that both codes took, VASP's gap with the supercell's PAW files differs from our DFT code's in HSE06 by −0.003 eV (−0.2%), and in DD-RSH-CAM by −0.003 eV (−0.2%).", "DD-RSH-CAM's share of exact exchange comes from the electronic permittivity in r²SCAN, and wasn't made self-consistent. Fitted to the screening in the random-phase approximation on r²SCAN's bands, its inverse range is 1.20 Å⁻¹.", "The search can still miss a lower structure. In 91 settled defects of a random sample, twelve further random starting structures at each charge that they held lowered the least energy at some Fermi level by over 0.1 eV in 11, in r²SCAN's first supercell. The median of those falls was 0.4 eV (17% of the gap), and the largest 1.9 eV. Counting unstable charges too, 27 of 424 states fell by over 0.1 eV. This record's values include no such further random structures.", "To scale any error here, 0.1 eV is 5.4% of this crystal's gap in HSE06. The tests and other runs of ours that the methods' notes cite mostly used earlier builds of the programs."], "on r²SCAN": ["Aligned by the mean electrostatic potential, HSE06's valence-band top lies 0.20 eV below r²SCAN's, and its conduction-band bottom 0.19 eV above r²SCAN's, whose gap is 1.45 eV with the supercell's settings. Unless it is said below, a deep level stays put while those edges move, so its depth changes by that edge's shift.", "With r²SCAN, VASP also relaxed the states that are stable or nearly so in a larger supercell, of 96 atoms whose images lie 13.9 Å apart, and corrected them likewise. That changed their energies by −0.01 eV at −1. In that cell they and the perfect crystal were last relaxed with four k-points in place of one, which by itself changed their energies by up to 0.01 eV. The results include those changes, while the structures are the first cell's. Any other charge takes the change of the nearest one that was repeated. Counting from the valence-band top, the first cell alone gave (0/−1) shallow, about 0.038 eV from the valence-band top by a hydrogen-like model.", "The level (0/−1) is shallow: no deeper state of its hole was found by a search that began in PBEsol, and a hydrogen-like model with a calculated band mass of 0.39 free-electron masses binds it by roughly 0.038 eV.", "At a charge of −1, it has 4 As at 2.43 Å, where Al had 4 As at 2.45 Å.", "These energies put the crystal 4 meV per atom above its competing phases of other formulas, which is within the functional's error, so it is taken as level with them, which narrows the chemical potentials' range or fixes them.", "With the Fermi level less than 1.02 eV below the conduction-band bottom its energy is below zero, so it would form until it had pushed the Fermi level back.", "The chemical potentials rest on energies at 0 K in r²SCAN, by our DFT code, of the elements, the host and any competing phases, each relaxed within its symmetry and searched for lower magnetic states in small cells. Those phases were picked from lists of known and predicted crystals by earlier calculations and learned potentials' estimates, so one may have been missed. Unmeasured cells that seem to be only the host with a little of the guest weren't counted."], "on HSE06": ["Our DFT code then relaxed the perfect cell and two of the defect's structures in HSE06, on the same lattice. The perfect cell's atoms hardly moved. The valence-band top and the gap of 1.85 eV are HSE06's by our DFT code for the crystal's own cell, whose atoms were relaxed likewise, but on a k-mesh and with its symmetry kept. That hardly changed the gap.", "A carrier is widely spread in the hybrid. In so small a cell such a hole's exchange with itself and the size correction tend to make its level too deep, and it may really be shallow.", "At each structure's end our DFT code searched for a lower electronic state, with the net spin free. The atoms were held in that search, so it can miss a state that is lower only once they have moved. For the states that count it found none more than 0.03 eV lower.", "With r²SCAN, VASP also relaxed the states that are stable or nearly so in a larger supercell, of 96 atoms whose images lie 13.9 Å apart, and corrected them likewise. That changed their energies by −0.01 eV at −1. In that cell they and the perfect crystal were last relaxed with four k-points in place of one, which by itself changed their energies by up to 0.01 eV. HSE06 wasn't run in that cell, and its energies at those charges are given the same changes. Any other charge takes the change of the nearest one that was repeated.", "As the Fermi level rises through the gap, the defect's charge goes from 0 to −1. (0/−1) lies 0.23 eV above the valence-band top and 1.61 eV below the conduction-band bottom. No positive state was found to be stable in the gap.", "Counting from the valence-band top, the study from r²SCAN's energies, in the same gap, has (0/−1) shallow, about 0.038 eV from the valence-band top by a hydrogen-like model.", "At a charge of −1, it has 4 As at 2.45 Å, where Al had 4 As at 2.45 Å. At a charge of 0, with one unpaired electron and 35% of the atoms' spin on six As, it has 4 As at 2.43 to 2.48 Å, where Al had 4 As at 2.45 Å.", "The defect's own relaxation in HSE06 gained 0.01 eV at 0 and 0.01 eV at −1. At a charge of 0 a carrier has a wide orbital, which in so small a cell gains up to 0.12 eV too much by exchange with itself, so it may be bound that much less.", "The following capture's numbers are only for information, and aren't settled, since a carrier has a wide orbital, which so small a cell confines. At a charge of 0 the defect can capture an electron from the conduction-band bottom, which frees 1.61 eV. The atoms then move, by 0.6 amu^½ Å in mass-weighted distance, and give 0.06 eV to phonons, so the emission peaks at 1.55 eV. Of that relaxation, 0.03 eV is the correction for the cell's size, mostly for the ions' polarisation beyond it. The motion and its forces are only those within the cell. They relax too little within the cell for the phonons' energy to be told from noise, but by a classical estimate the band is 0.14 eV wide at half its height at 300 K. As it came, that energy is 35 meV, for a Huang–Rhys factor of 1.8, which is only for information. The two states' parabolas cross 9.4 eV up, which is the classical barrier to capture without light. Any error in HSE06's gap passes into these energies."], "on DD-RSH-CAM": ["Our DFT code then relaxed the perfect cell and two of the defect's structures in DD-RSH-CAM, on the same lattice. The perfect cell's atoms moved by up to 0.01 Å, which gained 0.01 eV, and the defect's structures were given the same moves beforehand. The valence-band top and the gap of 2.01 eV are DD-RSH-CAM's by our DFT code for the crystal's own cell, whose atoms were relaxed likewise, but on a k-mesh and with its symmetry kept. That narrowed the gap by 0.01 eV. DD-RSH-CAM's share of exact exchange falls from 100% at short range to 10% at long range, which is the inverse of the crystal's electronic permittivity, and is half way between at 0.4 Å.", "A carrier is widely spread in the hybrid. In so small a cell such a hole's exchange with itself and the size correction tend to make its level too deep, and it may really be shallow.", "At each structure's end our DFT code searched for a lower electronic state, with the net spin free. The atoms were held in that search, so it can miss a state that is lower only once they have moved. For the states that count it found none more than 0.03 eV lower.", "With r²SCAN, VASP also relaxed the states that are stable or nearly so in a larger supercell, of 96 atoms whose images lie 13.9 Å apart, and corrected them likewise. That changed their energies by −0.01 eV at −1. In that cell they and the perfect crystal were last relaxed with four k-points in place of one, which by itself changed their energies by up to 0.01 eV. DD-RSH-CAM wasn't run in that cell, and its energies at those charges are given the same changes. Any other charge takes the change of the nearest one that was repeated.", "As the Fermi level rises through the gap, the defect's charge goes from 0 to −1. (0/−1) lies 0.31 eV above the valence-band top and 1.70 eV below the conduction-band bottom. No positive state was found to be stable in the gap.", "Counting from the valence-band top, the study from r²SCAN's energies, in HSE06's gap of 1.8 eV, has (0/−1) shallow, about 0.038 eV from the valence-band top by a hydrogen-like model.", "At a charge of −1, it has 4 As at 2.46 Å, where Al had 4 As at 2.45 Å. At a charge of 0, with one unpaired electron and 35% of the atoms' spin on six As, it has 4 As at 2.45 to 2.49 Å, where Al had 4 As at 2.45 Å.", "The defect's own relaxation in DD-RSH-CAM gained 0.03 eV at 0 and 0.03 eV at −1. At a charge of 0 a carrier has a wide orbital, which in so small a cell gains up to 0.19 eV too much by exchange with itself, so it may be bound that much less.", "The following capture's numbers are only for information, and aren't settled, since a carrier has a wide orbital, which so small a cell confines. At a charge of 0 the defect can capture an electron from the conduction-band bottom, which frees 1.70 eV. The atoms then move, by 0.6 amu^½ Å in mass-weighted distance, and give 0.06 eV to phonons, so the emission peaks at 1.64 eV. Of that relaxation, 0.03 eV is the correction for the cell's size, mostly for the ions' polarisation beyond it. The motion and its forces are only those within the cell. They relax too little within the cell for the phonons' energy to be told from noise, but by a classical estimate the band is 0.13 eV wide at half its height at 300 K. As it came, that energy is 35 meV, for a Huang–Rhys factor of 1.8, which is only for information. The two states' parabolas cross 10.6 eV up, which is the classical barrier to capture without light. Any error in DD-RSH-CAM's gap passes into these energies."]}, "run_times": ["HSE06 single point, with a search for lower states, in our DFT code, 2 runs (48 atoms): 80 to 100 s each on 8 vCPUs (AMD EPYC).", "HSE06 relaxation, with a search for lower states, in our DFT code, 3 runs (48 atoms): 65 to 318 s each on 8 vCPUs (AMD EPYC, Intel Xeon).", "HSE06 band edges of the host in our DFT code (4 atoms): 5 s on 16 vCPUs (AMD EPYC).", "HSE06 relaxation of the host's own cell in our DFT code (4 atoms): 9 s on 8 vCPUs (AMD EPYC).", "HSE06 band edges of the host in our DFT code (4 atoms): 15 s on 8 vCPUs (Intel Xeon).", "DD-RSH-CAM single point, with a search for lower states, in our DFT code, 2 runs (48 atoms): 95 to 183 s each on 8 vCPUs (AMD EPYC, Intel Xeon).", "DD-RSH-CAM relaxation, with a search for lower states, in our DFT code, 3 runs (48 atoms): 120 to 404 s each on 8 vCPUs (AMD EPYC).", "DD-RSH-CAM band edges of the host in our DFT code (4 atoms): 6 s on 16 vCPUs (AMD EPYC).", "DD-RSH-CAM relaxation of the host's own cell in our DFT code (4 atoms): 11 s on 8 vCPUs (AMD EPYC).", "DD-RSH-CAM band edges of the host in our DFT code (4 atoms): 22 s on 8 vCPUs (Intel Xeon).", "HSE06 single point of a reference in our DFT code, 2 runs (1 to 2 atoms): 11 to 15 s each on 8 vCPUs (AMD EPYC).", "r²SCAN single point, with a search for lower states, in our DFT code, 2 runs (48 atoms): 27 to 65 s each on 8 vCPUs (AMD EPYC, Intel Xeon).", "r²SCAN single point of a reference in our DFT code, 2 runs (1 to 2 atoms): 2 to 4 s each on 8 vCPUs (AMD EPYC)."]}